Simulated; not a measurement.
{"property": "binding of a point defect to a dislocation", "host": "GaP", "host_structure": "zinc-blende", "dislocation": "90° Shockley partial", "burgers_vector": "1/6⟨112⟩, 2.23 Å long", "line": "⟨110⟩", "glide_plane": "{111}", "core": "P core", "form": "glide set, with the double-period reconstruction", "defect": "Ga in place of P", "series": ["Substitutes for P, and its vacancy, at the 90° Shockley partial (P core; double period) in GaP, by defect", "Ga in place of P at the dislocations of GaP, by dislocation"], "definition": "The defect's energy in the perfect crystal less that at its best place found at the core, each over the same cell without it, so that a positive value means attraction. The defect is defined by the atoms added and removed, and may take any shape. The main value has the Fermi level at the middle of each method's own gap, and on each side the charge that HSE06 makes stable there, among those found. The cores' own bands keep their filling.", "cell": "A periodic cell of 576 atoms, 15.4 Å long along the line, has two straight dislocations of opposite sign, joined by a ribbon of intrinsic stacking fault. Each lies 19 Å from the nearest other, and the cell was strained to cancel its mean stress, except along the line. The two cores are chemically unlike, and can carry opposite charges, which shifts each one's electrostatic potential. One dislocation takes the defect.", "method": "Plane-wave PAW DFT in our DFT code, at 0 K, with no vibrations or spin–orbit coupling. Every run has a cutoff of 330 eV (the middle of its fade, and below the program's default for many elements) and Gaussian smearing of 0.01 eV. r²SCAN relaxed the structures, at its own lattice. The values in HSE06 and a dielectric-dependent r²SCAN hybrid (10.7% exact exchange, which is 1/ε∞ in r²SCAN) are single points on those. Each supercell's energy follows our DFT code's search for lower electronic states, magnetic ones included. The reference is a perfect supercell of 576 atoms with the same length along the line. Forces are under 0.02 eV/Å, at the k-point (¼, ¼, ¼). Charged cells have Kumagai and Oba's correction, with r²SCAN's static permittivity (a mean of 11.4), and the two cells are aligned by the potential at the atoms farthest from the cores. A charge counts only where our own test finds its carriers bound to the defect, and not spread through the cell or along a core. A carrier that only a hybrid's own relaxation would trap is missed.", "search": "At the core the learned potential PET-MAD made 64 relaxations, from unlike sites and from random leaps. At each charge of the main search another learned potential relaxed 44 starts. DFT relaxed 23 structures: the lowest of those and some sites picked for their strain or bonding, and at other charges its own lowest and some with a bond opened. The perfect crystal was searched likewise, with 15 in DFT.", "known_errors": "This kind of calculation missed its small check against measurements. In Si, r²SCAN binds neutral O 44% and neutral B 90% more strongly than measured, and neutral Au 53% more weakly, though measurements average over sites. A weaker check of sites, mostly against images of nitride alloys, passed with 9 of 10: in eight cases in GaN, AlN and diamond (four from one experiment) r²SCAN puts the solute on the observed side of the core, as its size alone would, and in GaN it picks the dislocation that gathers more Al, but not the one that gathers more Mg. Binding energies in other hosts, and the charge levels, are unchecked. In 15 repeats, a cell with 1.8 times the atoms changed r²SCAN's binding by 0.025 eV (3%) on average, and by up to 0.08 eV (20%) for a charged dopant in GaAs. In 5, a longer line changed it by 0.016 eV (1%) on average. In 29 random cases, two searches from different seeds, one twice as wide and neither with exchanges of atoms, gave main values within 0.05 eV in 25. For a vacancy and an interstitial in SiC they differed by 0.6 and 0.7 eV (19 and 66%). In 6 cases the energy at some charge differed by over 0.1 eV, so the other charges and the levels are less sure. On 67 bindings in 14 semiconductors, r²SCAN in VASP differed by 0.024 eV (2%) on average, and at most by 0.18 eV (43%), for Cu in InP. That leaves out five in which VASP ended in another spin state, and those in which it gave no value. In 58 tests of r²SCAN, PBEsol and RPBE on small cells, these settings gave forces within 0.5% of those at 600 eV with the default cores.", "doubts": ["A charged defect's binding here includes the electrostatic potential of a charged line, which depends on the distance to the other core, and in a real crystal on its screening.", "Some of these results are doubtful; see the notes after them."], "charge": {"at_the_core": -2, "in_the_perfect_crystal": -1}, "binding_energy_eV": {"r²SCAN": 2.28, "HSE06": 2.29, "dielectric-dependent r²SCAN hybrid": 2.32}, "agreement": "All find attraction. They span 0.04 eV, or 2% of their mean size.", "by_charge": {"+2": {"r²SCAN at the core": "changes the other dislocation's bonds, probably by passing carriers to it", "r²SCAN in the perfect crystal": "4 Ga at 2.39–2.72 Å, 0.0 μB, and metastable, as freeing carriers to a band gains 0.25 eV"}, "+1": {"r²SCAN at the core": "not calculated", "r²SCAN in the perfect crystal": "4 Ga at 2.51–2.52 Å, 3.0 μB"}, "0": {"r²SCAN at the core": "2 Ga + 2 P at 2.33–2.54 Å, 0.0 μB", "r²SCAN in the perfect crystal": "4 Ga at 2.35–2.57 Å, 0.0 μB", "binding_eV": {"r²SCAN": 1.96, "HSE06": 2.16}}, "−1": {"r²SCAN at the core": "3 Ga + 1 P at 2.35–2.56 Å, 1.0 μB", "r²SCAN in the perfect crystal": "4 Ga at 2.36–2.50 Å, 1.0 μB", "binding_eV": {"r²SCAN": 2.04, "HSE06": 2.12}}, "−2": {"r²SCAN at the core": "3 Ga + 1 P at 2.33–2.42 Å, 0.0 μB", "r²SCAN in the perfect crystal": "4 Ga at 2.33–2.34 Å, 0.0 μB", "binding_eV": {"r²SCAN": 2.3, "HSE06": 2.39}}, "−3": {"r²SCAN at the core": "3 Ga + 1 P at 2.33–2.42 Å, 1.0 μB, but not stable while the clean core is neutral, so the core itself may hold these carriers", "r²SCAN in the perfect crystal": "not calculated"}}, "charge_levels": {"about": "Transitions between the charges that count, in eV above the perfect crystal's valence edge, so with no shallow, hydrogen-like ones. HSE06 has only the charges that r²SCAN makes stable, or nearly so, in or near its gap, at the core or in the crystal. The core's are given only within the window in which the clean core stays neutral, as judged by the clean array's bands and by opening a bond to trap two carriers. Here it's narrowed by a deeper trap, which separate runs found by relaxing a guest's charged form without the guest.", "r²SCAN": {"crystal's_gap": 1.85, "in_the_perfect_crystal": {"+1/0": 0.35, "0/−1": 0.47, "−1/−2": 0.95}, "window": [0.45, 0.92], "at_the_core": {"−1/−2": 0.68}, "binding_eV_with_the_Fermi_level_at_the_window's_ends": [2.02, 2.27]}, "HSE06": {"crystal's_gap": 2.23, "in_the_perfect_crystal": {"+1/0": 0.59, "0/−1": 0.73, "−1/−2": 1.22}, "window": [0.52, 1.25], "at_the_core": {"0/−1": 0.77, "−1/−2": 0.95}, "binding_eV_with_the_Fermi_level_at_the_window's_ends": [2.09, 2.39]}}, "by_place": {"about": "r²SCAN's binding at each unlike place that it relaxed, with the charge 0 there and in the perfect crystal. It leaves out 6 where the defect didn't hold that charge or the other dislocation changed, which may be lower.", "columns": ["x from the core's middle (Å)", "y", "the clean site's volume (% over the crystal's)", "nearest atoms", "binding (eV)"], "rows": [[0.9, 0.6, -1.4, "2 Ga + 2 P at 2.33–2.54 Å", 1.96], [-2.2, -3.6, -6.4, "4 Ga at 2.32–2.51 Å", 0.22], [-8.9, 9.3, 0.2, "4 Ga at 2.39–2.51 Å, with 2 μB, for 0 in the crystal", 0.13, "between the dislocations"]]}, "structures_in_r²SCAN": {"about": "Of the main states. Atoms are given in Å from the guest, with z along the line, and at the core y normal to {111}. The crystal's nearest neighbours are 2.36 Å apart. A Löwdin charge depends on its basis, and suits only a comparison of the two places.", "clean_core": {"period_ang": 7.71, "in_7.71_ang_of_line": {"rings_of_3_4_5_or_7_atoms": {"5": 4, "7": 8}, "atoms_without_their_four_usual_neighbours": {"P bonded to 3 Ga and 1 P": 4}}, "shortest_and_longest_bonds_ang": {"Ga–P": [2.29, 2.49], "P–P": [2.25, 2.25]}, "least_and_greatest_bond_angle_deg": [93, 133]}, "at_the_core": {"ang_from_the_core's_middle": 0.6, "side": "level with its middle", "clean_site's_Voronoi_volume_percent_over_the_crystal's": -0.3, "clean_site's_neighbours": {"Ga": 3, "P": 1}, "electron's_potential_energy_at_the_clean_site_over_the_far_atoms'_eV": -1.02, "nearest_atoms": "3 Ga + 1 P at 2.33–2.42 Å", "ang_off_its_site": 0.05, "host_atoms_that_moved_over_0.3_bonds": 0, "Lowdin_charge_e": -0.18, "moment_added_to_the_cell_muB": 0.0, "charge_correction_eV": 0.26, "atoms": ["Ga 0.00 0.00 0.00", "Ga 1.34 0.99 1.64", "P -2.21 0.01 0.94", "Ga 0.55 -2.26 -0.61", "Ga 0.01 1.01 -2.20", "P -2.18 0.14 -2.78", "Ga -3.31 0.94 -0.88", "Ga -2.59 -2.28 1.10", "P -1.57 -3.18 -0.79", "P 0.79 3.34 1.29", "P 3.52 0.14 1.09", "P 1.68 -3.13 1.26", "Ga 0.76 -2.27 3.24", "P 1.40 0.02 3.84", "P 1.31 0.02 -3.91", "Ga -0.48 4.05 -0.67"]}, "in_the_perfect_crystal": {"nearest_atoms": "4 Ga at 2.36–2.50 Å", "ang_off_its_site": 0.07, "host_atoms_that_moved_over_0.3_bonds": 0, "Lowdin_charge_e": -0.25, "moment_added_to_the_cell_muB": 1.0, "guest's_Hirshfeld_moment_muB": 0.23, "charge_correction_eV": 0.07, "atoms": ["Ga 0.00 0.00 0.00", "Ga 2.20 0.84 -0.11", "Ga -0.07 -2.36 -0.12", "Ga -1.20 0.85 1.85", "Ga -1.19 0.83 -2.04", "P 1.06 -3.14 1.84", "P -0.06 0.04 3.79", "P 3.32 0.04 1.85", "P 2.24 3.21 -0.05", "P 3.36 0.03 -2.00", "P -0.02 0.01 -3.91", "P -2.28 -3.18 -0.06", "P 1.09 -3.18 -2.01", "P -3.42 0.03 1.91", "P -1.17 3.21 1.91", "P -1.14 3.19 -1.97", "P -3.40 0.01 -1.97"]}}, "notes_on_the_results": {"doubts": ["In r²SCAN the clean cell would itself take up charge at that Fermi level, so the neutral line isn't the true reference there."]}, "run_times": ["r²SCAN relaxation of the host alone in the dipole's cell, with a search for lower electronic states, in our DFT code (576 atoms): 44 s on one H200.", "a search of a defect's sites and shapes, with the learned potential PET-MAD, 2 runs (576 atoms): 183 to 378 s each on 16 vCPUs (AMD EPYC 9755, Intel Xeon).", "r²SCAN relaxation of the defect in the dipole's cell, with a search for lower electronic states, in our DFT code, 23 runs (576 atoms): 48 to 489 s each on one H100.", "relaxations with a learned potential, and not DFT, 10 runs (576 atoms): 5 to 11 s each on one shared H100.", "r²SCAN relaxation of the host after the guest has left, in the dipole's cell, with a search for lower electronic states, in our DFT code (576 atoms): 49 s on one H100.", "HSE06 single point of the defect in the dipole's cell, with a search for lower electronic states, in our DFT code, 4 runs (576 atoms): 86 to 101 s each on one H100.", "HSE06 single point of the host alone in the dipole's cell, with a search for lower electronic states, in our DFT code (576 atoms): 79 s on one H200.", "r²SCAN relaxation of carriers that the clean core traps, in the dipole's cell, with a search for lower electronic states, in our DFT code, 2 runs (576 atoms): 50 to 233 s each on one H100.", "HSE06 single point of carriers that the clean core traps, in the dipole's cell, with a search for lower electronic states, in our DFT code (576 atoms): 93 s on one H100.", "dielectric-dependent r²SCAN hybrid single point of the defect in the dipole's cell, with a search for lower electronic states, in our DFT code (576 atoms): 115 s on one H100.", "dielectric-dependent r²SCAN hybrid single point of the host alone in the dipole's cell, with a search for lower electronic states, in our DFT code (576 atoms): 105 s on one H200.", "r²SCAN relaxation of the host alone in the perfect supercell, with a search for lower electronic states, in our DFT code (576 atoms): 35 s on one H200.", "r²SCAN relaxation of the defect in the perfect supercell, with a search for lower electronic states, in our DFT code, 15 runs (576 atoms): 43 to 375 s each on one H100.", "HSE06 single point of the defect in the perfect supercell, with a search for lower electronic states, in our DFT code, 5 runs (576 atoms): 95 to 954 s each on one H100.", "HSE06 single point of the host alone in the perfect supercell, with a search for lower electronic states, in our DFT code (576 atoms): 79 s on one H200.", "dielectric-dependent r²SCAN hybrid single point of the defect in the perfect supercell, with a search for lower electronic states, in our DFT code (576 atoms): 128 s on one H100.", "dielectric-dependent r²SCAN hybrid single point of the host alone in the perfect supercell, with a search for lower electronic states, in our DFT code (576 atoms): 112 s on one H200."]}